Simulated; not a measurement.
{"formula": "K3Tl2AcO6", "space_group": "C2/m", "property": "relaxed structure and formation energy", "method": {"name": "r²SCAN", "program": "our DFT code", "known_error": "On oxides and halides in our tests, it missed measured formation enthalpies by 0.07 eV per atom and volumes by 1% on average."}, "notes": ["A learned potential took the relaxation's first steps, and DFT finished it. No distortion of lower symmetry was looked for, except any that an order of spins or orbitals brings, so the crystal may be unstable against one.", "The values with spin–orbit coupling rest on a further run, with no atom moved. All the others leave it out. In our tests on six compounds, our DFT code and VASP differed by 0.01 eV per atom on average in the coupling's effect on the formation energy.", "The hull is built from a list of measured and predicted phases of these elements, in the same method. Most of those were relaxed by a learned potential and then loosely by DFT, which in a few left the potential's cell as it was.", "Without spin–orbit coupling, which lowers free atoms of Tl, Pb, Bi and Po, the cohesive energy is too high.", "A label such as K1 counts that element's sites, in the structure's order.", "The formation energy is relative to bcc K, hcp Tl, fcc Ac and O₂ molecules.", "Our list of phases has no other structure of this formula, so none was compared.", "Actinium has no stable isotope, so this crystal is radioactive.", "The gap in r²SCAN is typically 20 to 30% too narrow, by our tests.", "With spin–orbit coupling a gap in r²SCAN is usually too narrow, so it needn't be nearer the real one than the gap without."], "structure": {"cell": {"a": 16.159, "b": 3.617, "c": 7.43, "beta": 107.77}, "sites": [["K", "2a", 0, 0, 0], ["K", "4i", 0.3295, 0, 0.6776], ["Tl", "4i", 0.3298, 0, 0.1629], ["Ac", "2c", 0, 0, 0.5], ["O", "4i", 0.1628, 0, 0.62], ["O", "4i", 0.1811, 0, 0.0488], ["O", "4i", 0.4826, 0, 0.2593]], "relaxed_in": "r²SCAN", "before_relaxation": {"source": "a calculated one from the Alexandria database", "space_group": "C2/m", "cell": {"a": 16.428, "b": 3.649, "c": 7.514, "beta": 107.63}, "sites": [["K", "2a", 0, 0, 0], ["K", "4i", 0.3288, 0, 0.677], ["Tl", "4i", 0.3301, 0, 0.1641], ["Ac", "2c", 0, 0, 0.5], ["O", "4i", 0.162, 0, 0.6187], ["O", "4i", 0.1802, 0, 0.0475], ["O", "4i", 0.4855, 0, 0.265]]}}, "values": {"formation_energy_eV_per_atom": -1.668, "energy_above_hull_meV_per_atom": 45, "cohesive_energy_eV_per_atom": 3.94, "band_gap_eV": 1.2, "gap_is_direct": false, "least_direct_gap_eV": 1.57, "density_g_per_cm3": 6.82, "volume_Å3_per_atom": 17.23, "magnetic_order": "none", "formation_energy_with_spin_orbit_eV_per_atom": -1.652, "band_gap_with_spin_orbit_eV": 0.99, "least_direct_gap_with_spin_orbit_eV": 1.44, "dimensions_of_bonding": 3, "is_polar": false, "nearest_neighbours_Å": {"Tl–O": 2.29, "Ac–O": 2.5, "K–O": 2.6}, "neighbours": {"K1": "6 O (4 at 2.72 and 2 at 2.84 Å) [KO₆ octahedron, angles 76 to 104°]", "K2": "6 O at 2.60 to 2.93 Å [KO₆ octahedron, uneven bonds, angles 78 to 100°]", "Tl": "6 O at 2.29 to 2.40 Å [TlO₆ octahedron, angles 81 to 100°]", "Ac": "6 O (4 at 2.50 and 2 at 2.51 Å) [AcO₆ octahedron, angles 82 to 98°]", "O1": "2 Tl at 2.40 Å, 1 Ac at 2.51 Å and 3 K (1 at 2.60 and 2 at 2.89 Å)", "O2": "3 Tl (1 at 2.29 and 2 at 2.37 Å) and 3 K (2 at 2.76 and 1 at 2.84 Å)", "O3": "1 Tl at 2.35 Å, 2 Ac at 2.50 Å and 3 K (2 at 2.72 and 1 at 2.93 Å)"}, "shortest_distances_of_other_pairs_Å": {"Tl–Tl": 3.46, "K–K": 3.55, "Tl–Ac": 3.59, "K–Tl": 3.6, "Ac–Ac": 3.62, "K–Ac": 3.71}, "lowest_mixture_of_other_formulas": [{"formula": "KTlO2", "space_group": "R-3m", "share_of_atoms": 0.667, "formation_energy_eV_per_atom": -1.182, "structure_is_from": "the Materials Project"}, {"formula": "KAcO2", "space_group": "R-3m", "share_of_atoms": 0.333, "formation_energy_eV_per_atom": -2.775, "structure_is_by_analogy": true}], "energy_above_that_mixture_meV_per_atom": 45}, "notes_on_the_results": {"notes": ["Through its 6 O, Tl shares edges with 4 Tl and 2 Ac. Through its 6 O, Ac shares edges with 4 Tl and 2 Ac. That count leaves out K.", "No moments survive from a start with parallel spins.", "The band gap is indirect, from the zone-boundary point k = (0.5, 0.5, 0) to Γ. The least direct gap lies at Γ. Here k is in the reciprocal axes of the conventional cell."]}, "run_times": {"relaxation_and_ground_state": ["The learned potential PET-MAD, first guess at the structure, which DFT may not use (12 atoms): 11 s on 4 vCPUs (Intel Xeon).", "Our DFT code, r²SCAN single point, 3 runs (12 atoms): from 19 s (36 k-points) to 49 s (60 k-points, spin-polarised) on 4 vCPUs (Intel Xeon), summing to 1.9 min.", "Our DFT code, r²SCAN relaxation (12 atoms, 96 k-points, 8 steps): 54 s on 16 vCPUs (Intel Xeon).", "Our DFT code, r²SCAN single point with band energies (12 atoms, 60 k-points, bands at 87 k-points): 8 s on 16 vCPUs (Intel Xeon).", "Our DFT code, r²SCAN single point with band energies (12 atoms, 60 k-points, bands at 13 k-points): 25 s on 4 vCPUs (Intel Xeon).", "Our DFT code, r²SCAN+SOC single point with band energies, 2 runs (12 atoms, 36 k-points): 65 s (bands at 12 k-points) and 4.2 min (with a search for the band edges over many further k-points) on 16 vCPUs (Intel Xeon).", "Together these used 1.9 vCPU-hours."]}}